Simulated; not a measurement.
{"formula": "Y3Au2In3", "space_group": "P-62m", "property": "electric field gradients and quadrupole couplings", "method": {"name": "r²SCAN", "program": "dft", "known_error": "These runs use's own PAW data, which differ from the ground state's."}, "notes": ["The gradients are for atoms at rest. Vzz is the tensor's principal value of largest size. A coupling is the size of eQVzz/h, for the isotope's tabulated quadrupole moment Q (Stone, IAEA, INDC(NDS)-0833, 2021).", "Spin–orbit coupling is left out, which can move the gradients at and beside Au and In. In our tests it moved some heavy elements' by next to nothing, and Bi's in Bi₂Se₃ by over half."], "caution": "Some of these results are doubtful; see the notes after them.", "values": {"sites": {"Y": {"Vzz_1e21_V_per_m2": -5.06, "asymmetry": 0.95}, "Au": {"Vzz_1e21_V_per_m2": 9.02, "asymmetry": 0.0, "Vzz_axis": "along c", "isotope": "197Au", "quadrupole_coupling_size_MHz": 119, "highest_NQR_line_MHz": 59.7}, "In": {"Vzz_1e21_V_per_m2": -8.83, "asymmetry": 0.06, "isotope": "115In", "quadrupole_coupling_size_MHz": 165, "highest_NQR_line_MHz": 27.5}}}, "structure": {"cell": {"a": 7.743, "c": 3.738}, "sites": [["Y", "3f", 0.4113, 0, 0], ["Au", "2d", "1/3", "2/3", 0.5], ["In", "3g", 0.7678, 0, 0.5]], "relaxed_in": "r²SCAN", "starting_structure": "a calculated one from the Alexandria database"}, "ground_state": {"method": "r²SCAN", "program": "dft", "energy_above_hull_meV_per_atom": 17, "magnetic_order": "none"}, "notes_on_the_results": {"notes": ["By Löwdin's projections in the DFT code, Au's d orbitals hold 9.55 electrons, and dxy + dx²−y² − (dxz + dyz)/2 − dz² is −0.02, with z along the axis of Vzz. These counts move charge from anions to cations, so they compare only between sites with like neighbours, and to about 0.03 electron. A positive imbalance makes Vzz more positive, but uneven p orbitals, which aren't counted, often outweigh it.", "The gradient at Au is less sure than the known error says. Those of linear gold(I) were 11 to 38% too small, and those of square-planar gold(III) up to 1.9 mm/s off, most of all where the measured one is near zero.", "At Y and In, a coarser mesh of k-points may change the gradient by up to a quarter, or by 0.04 × 10²¹ V/m² where it is small.", "Where the asymmetry is near 1, Vzz's sign and axis say little."]}, "run_times": {"this_property": ["r²SCAN single point with electric field gradients (8 atoms, 2,662 k-points): 2.0 min on 4 vCPUs (Intel Xeon).", "r²SCAN single point with electric field gradients on a coarser k-mesh as a check (8 atoms, 1,377 k-points): 57 s on 4 vCPUs (Intel Xeon).", "r²SCAN single point (8 atoms, 637 k-points): 27 s on 4 vCPUs (AMD EPYC).", "Together these used 14 vCPU-minutes."]}}